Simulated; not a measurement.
{"formula": "Ta2Fe3Pt", "space_group": "P6_3/mmc", "property": "relaxed structure and formation energy", "method": {"name": "r²SCAN", "program": "our DFT code", "known_error": "On magnetic metals in our tests, it missed measured formation enthalpies by 0.08 eV per atom and volumes by 2% on average. Its competing phases and elements may have used any of our builds. Put on one zero, their energies agreed within 0.13 meV per atom in nine of ten, but about one magnetic run in fifty ended in another state."}, "notes": ["A learned potential took the relaxation's first steps, and DFT finished it. No distortion of lower symmetry was looked for, except any that an order of spins or orbitals brings, so the crystal may be unstable against one.", "The values with spin–orbit coupling rest on a further run, with no atom moved and the spins started along c. All the others leave it out. In our tests on six compounds, our DFT code and VASP differed by 0.01 eV per atom on average in the coupling's effect on the formation energy.", "The hull is built from a list of measured and predicted phases of these elements, in the same method. Most of those were relaxed by a learned potential and then loosely by DFT, which in a few left the potential's cell as it was.", "In our tests the cohesive energies of 22 transition metals missed by 0.4 eV per atom on average, and a compound carries its elements' errors in proportion.", "The states at the Fermi level are averaged over about 0.1 eV.", "The formation energy is relative to bcc Ta, ferromagnetic bcc Fe and fcc Pt.", "Our list of phases has no other structure of this formula, so none was compared.", "r²SCAN puts the magnetic metals Cr, Fe and Co too low in energy beside many of their compounds, so one that has been made can seem unstable, most of all where that element is among its competing phases. In our tests, the formation energies of CoSb, Co₂P, Zr₂Co, HfCo₂, FeGe, FeSi and Cr₃Si lay about 0.1 to 0.2 eV per atom above measured ones, but those of Pt's alloys with Cr or Fe (CrPt₃, FePt, FePt₃ and Fe₃Pt) lay about as far below.", "r²SCAN can give a metal moments that are too large, or that the real one lacks, and can choose the wrong order."], "caution": "Some of these results are doubtful; see the notes after them.", "structure": {"cell": {"a": 4.911, "c": 8.202}, "sites": [["Ta", "4f", "1/3", "2/3", 0.0613], ["Fe", "6h", 0.8264, 0.6528, 0.25], ["Pt", "2a", 0, 0, 0]], "relaxed_in": "r²SCAN", "before_relaxation": {"source": "a calculated one from the Alexandria database", "space_group": "P6_3/mmc", "cell": {"a": 4.828, "c": 8.256}, "sites": [["Ta", "4f", "1/3", "2/3", 0.0733], ["Fe", "6h", 0.8264, 0.6528, 0.25], ["Pt", "2a", 0, 0, 0]]}}, "values": {"formation_energy_eV_per_atom": -0.215, "energy_above_hull_meV_per_atom": 57, "cohesive_energy_eV_per_atom": 6.15, "band_gap_eV": 0.0, "states_at_fermi_level_per_eV_per_atom": 0.97, "unenhanced_sommerfeld_coefficient_mJ_per_K2_per_mol_of_atoms": 2.28, "density_g_per_cm3": 14.05, "volume_Å3_per_atom": 14.27, "magnetic_order": "antiferromagnetic", "kind_of_order_is_decided_in_this_method": true, "net_moment_μB_per_formula_unit": 0.0, "formation_energy_with_spin_orbit_eV_per_atom": -0.226, "band_gap_with_spin_orbit_eV": 0.0, "states_at_fermi_level_with_spin_orbit_per_eV_per_atom": 0.93, "dimensions_of_bonding": 3, "is_polar": false, "nearest_neighbours_Å": {"Fe–Fe": 2.35, "Fe–Pt": 2.53, "Ta–Pt": 2.88}, "neighbours": {"Ta": "3 Pt at 2.88 Å, 9 Fe (3 at 2.89 and 6 at 2.90 Å) and 4 Ta (3 at 3.01 and 1 at 3.09 Å)", "Fe": "4 Fe (2 at 2.35 and 2 at 2.56 Å), 2 Pt at 2.53 Å and 6 Ta (2 at 2.89 and 4 at 2.90 Å) [icosahedron]", "Pt": "6 Fe at 2.53 Å and 6 Ta at 2.88 Å [icosahedron]"}, "lowest_mixture_of_other_formulas": [{"formula": "TaPt", "space_group": "P4/mmm", "share_of_atoms": 0.333, "formation_energy_eV_per_atom": -0.69, "structure_is_by_analogy": true}, {"formula": "TaFe5", "space_group": "F-43m", "share_of_atoms": 0.333, "formation_energy_eV_per_atom": -0.043, "structure_is_from": "Alexandria"}, {"formula": "TaFe2", "space_group": "P6_3/mmc", "share_of_atoms": 0.333, "formation_energy_eV_per_atom": -0.083, "structure_is_from": "the Materials Project"}], "energy_above_that_mixture_meV_per_atom": 57}, "notes_on_the_results": {"notes": ["In its magnetic order, a distortion strains the crystal by up to 0.5% and shifts atoms by up to 0.02 Å, which is averaged out in the structure that is given."]}, "run_times": {"relaxation_and_ground_state": ["The learned potential PET-OMat, first guess at the structure, which DFT may not use (12 atoms): 12 s on 4 vCPUs (AMD EPYC).", "Our DFT code, r²SCAN single point (12 atoms, 75 k-points, spin-polarised): 14 s on 4 vCPUs (AMD EPYC).", "Our DFT code, r²SCAN relaxation, 3 runs (spin-polarised): from 16 s (12 atoms, 320 k-points, 8 steps) to 97 s (24 atoms, 128 k-points, 6 steps) on 16 vCPUs, summing to 2.5 min.", "Our DFT code, r²SCAN single point, 10 runs (12 atoms, light settings): from 6 s (245 k-points) to 36 s (245 k-points, spin-polarised) on 4 vCPUs (AMD EPYC), summing to 3.3 min.", "Our DFT code, r²SCAN single point, 9 runs (spin-polarised): from 6 s (12 atoms, 600 k-points) to 63 s (24 atoms, 240 k-points) on 16 vCPUs, summing to 2.7 min.", "Our DFT code, r²SCAN single point with band energies (24 atoms, 240 k-points, bands at 137 k-points, spin-polarised): 56 s on 16 vCPUs (AMD EPYC).", "Our DFT code, r²SCAN single point with density of states (24 atoms, 54 k-points, 432-point k-mesh for the density of states, spin-polarised): 71 s on 16 vCPUs (Intel Xeon).", "Our DFT code, r²SCAN+SOC single point with density of states (24 atoms, 54 k-points, 432-point k-mesh for the density of states): 1.9 min on 16 vCPUs (AMD EPYC).", "Together these used 2.7 vCPU-hours."]}}